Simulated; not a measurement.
{"step": "CHCHCHCHCH* + O* → CHCHCHCHC* + OH*", "face": "W(110)", "about": "Part of a network of reactions for the thermal atomic layer deposition of W on itself. The slab was cut from the crystal at rev-vdW-DF2's lattice (a = 3.172 Å), and is 6.7 Å thick, with its lowest 50% of atoms held. In rev-vdW-DF2's tests of this slab with Cl, CO and an adatom, a finer k-mesh than the energies' moved an energy of adsorption by up to 0.04 eV (2.1%), a wider cell (where the site was the same) by 0.010 eV (0.5%), and more held layers by 0.02 eV (0.8%), where the percentages are of those energies' mean size.", "method": "Plane-wave PAW DFT in our DFT code. rev-vdW-DF2 made the structures and vibrations, from starts that learned potentials proposed, and r²SCAN+rVV10, optB88-vdW and RPBE are single points on those structures. optB88-vdW is close kin to rev-vdW-DF2, so their agreement shows little, and RPBE has no dispersion, so it binds large fragments too weakly. A star marks what is adsorbed. Each fragment is alone in its cell on a clean face, where a film that grows is crowded and rough. Energies are electronic, with no zero-point energy unless they say so. The slab is W64, with its lowest 32 atoms held, in a cell of 1.14 nm² by 22.5 Å, with a dipole correction. Its k-mesh is 3×3 for structures and 3×3 for energies, which are extrapolated from a Gaussian smearing of 0.2 eV. Each energy had a search for lower electronic states. rev-vdW-DF2's also tested for a magnet, and the other methods have spin only where it found one. Wavenumbers are with the slab held still, so by the reduced mass the stretch of a bond to one of its atoms is too low, by up to about half where that atom is much the lighter. Reactants and products are each at their lowest found, and apart, from runs that aren't among those timed here. Atoms count as bonded within 1.22 times the sum of their covalent radii plus 0.1 Å, and hollows of different stacking aren't told apart.", "search": "The learned potential PET-MAD began 18 scans and 40 guesses with the bonds half made, and refined the lowest, which it also tried at 24 other places. Another learned potential climbed from 32 copies of the lowest tops. DFT tried 2 of the lowest paths, and a lower one may exist. Moves between sites and conformers are taken to be faster than the step. One calculator jumped between all these structures, which is the likely cause of any warning on its trajectory's energy.", "known_errors": ["Against 15 barriers of small molecules on Ru, Rh, Ir and NiAl, derived from measurements (three are those of functionals that match molecular beams, one of them RPBE), the mean absolute error was 0.41 eV (46% of the mean size) in rev-vdW-DF2, 0.50 (55%) in r²SCAN+rVV10, 0.35 (39%) in optB88-vdW and 0.16 (18%) in RPBE. On average rev-vdW-DF2 put the 7 from the gas 0.56 eV (77%) too low, the 5 splittings on the surface 0.29 eV (31%) too low and the 3 recombinations 0.28 eV (22%) too high. In rev-vdW-DF2, 29 differences between them of over 0.2 eV (0.87 on average) were 58% off, and 86% had the right sign. So rev-vdW-DF2 missed our pass mark (0.2 eV and 25%, with differences under 50% off and 85% right in sign). RPBE met it. Trends between faces are barely tested. No measured case had a halogen, a precursor or a large ligand, or was on Mo or a silicide.", "A random 162 steps were searched again on PET-MAD alone, about three times as hard and from another seed. In rev-vdW-DF2 its top was over 0.1 eV lower (about 14% of a typical barrier) in 24, and that much higher in 11. Only 10 of the lower ones were converged saddles that lead to the products, and those were at most 0.5 eV lower.", "As a test of the program alone, VASP made r²SCAN+rVV10 single points on the same structures for 1099 steps of smaller fragments without spin. Its barriers differed from our DFT code's by a mean 0.004 eV (0.6% of their mean size), and by at most 0.03."], "outcome": "The top is a saddle that was converged on DFT's forces, with a negative curvature along its mode. DFT relaxations from its two sides gave the structures before and after it. Those could stop at 0.05 eV/Å, so either may be a shelf and no true minimum.", "top_above_the_reactants_eV": {"rev-vdW-DF2": 1.2, "r²SCAN+rVV10": 1.28, "optB88-vdW": 1.24, "RPBE": 1.25, "range": "0.08 eV, 6% of their mean size (0.08 eV without RPBE)"}, "reaction_energy_eV": {"rev-vdW-DF2": 0.71, "r²SCAN+rVV10": 0.73, "optB88-vdW": 0.64, "RPBE": 0.61, "range": "0.12 eV, 18% of their mean size (0.09 eV without RPBE)", "signs": "agree"}, "rates": {"about": "By transition-state theory, at kT/h over the highest in free energy of the top and the two sides, with no tunnelling, diffusion or count of equivalent paths. Where two fragments meet, a constant is per site, and is to be multiplied by both coverages. The adsorbate's atoms vibrate harmonically on a rigid slab, with imaginary modes and those under 50 cm⁻¹ raised to that, which understates the entropy of what is loosely bound.", "°C": [200, 300, 400], "forward": {"rev-vdW-DF2_zero_point_change_to_the_top_eV": -0.1, "rev-vdW-DF2_prefactor_over_the_top_at_300_°C_per_s": "7.9e+12", "log10_rate_constant_per_s": {"rev-vdW-DF2": [1.1, 3.2, 4.7], "r²SCAN+rVV10": [0.3, 2.5, 4.1], "optB88-vdW": [0.7, 2.9, 4.4], "RPBE": [0.6, 2.8, 4.3], "range": [0.8, 0.7, 0.6], "range_without_RPBE": [0.8, 0.7, 0.6]}}, "backward": {"rev-vdW-DF2_zero_point_change_to_the_top_eV": -0.16, "rev-vdW-DF2_prefactor_over_the_top_at_300_°C_per_s": "2.4e+12", "log10_rate_constant_per_s": {"rev-vdW-DF2": [8.9, 9.5, 9.9], "r²SCAN+rVV10": [8.2, 9.0, 9.5], "optB88-vdW": [7.7, 8.5, 9.1], "RPBE": [7.3, 8.2, 8.8], "range": [1.6, 1.3, 1.1], "range_without_RPBE": [1.2, 1.0, 0.8]}}}, "in_rev-vdW-DF2": {"apart": {"CHCHCHCHCH*": "C to 3 W (×2); C to 2 W; H to 1 W (×2); C to 1 W (×2)", "O*": "O to 3 W", "CHCHCHCHC*": "C to 3 W (×2); C to 1 W (×3); H to 1 W", "OH*": "O to 3 W"}, "along_the_path": {"before": {"eV_against_the_top_on_the_structures_mesh": -1.05, "parting_C9–H10_Å": 1.13, "forming_H10–O11_Å": 2.26, "bonded": "C to 3 W (×2); C to 2 W; H to 1 W (×2); C to 1 W (×2); O to 3 W"}, "top": {"eV_against_the_top_on_the_structures_mesh": 0.0, "parting_C9–H10_Å": 1.57, "forming_H10–O11_Å": 1.21, "bonded": "C to 3 W (×2); C to 2 W; H to 1 W (×2); C to 1 W (×2); O to 3 W"}, "after": {"eV_against_the_top_on_the_structures_mesh": -0.32, "parting_C9–H10_Å": 2.56, "forming_H10–O11_Å": 0.98, "bonded": "C to 3 W (×2); C to 2 W; H to 1 W; C to 1 W (×2); O to 2 W"}}, "at_the_top": {"bonds_to_the_slab_Å": {"C1–W(s)": [2.19, 2.25, 2.33], "C3–W(s)": [2.17, 2.39], "H4–W(s)": [2.05], "C5–W(s)": [2.42], "C7–W(s)": [2.37], "C9–W(s)": [2.06, 2.22, 2.27], "H10–W(s)": [1.98], "O11–W(s)": [2.1, 2.11, 2.32]}, "own_bonds_Å": {"C1–C3": 1.48, "C3–H4": 1.15, "C3–C5": 1.46, "C5–C7": 1.44, "C7–C9": 1.42, "H10–O11": 1.21}, "bader_charge_e": -2.83, "bader_charges_e": {"C1": -0.72, "C3": -0.34, "C5": -0.15, "C7": -0.14, "C9": -0.92, "O11": -1.13}, "work_function_eV": {"clean": 5.02, "with_it": 4.47}, "d_band_centre_of_the_bonded_atoms_when_clean_eV": 0.0, "largest_move_of_a_slab_atom_Å": 0.19, "wavenumbers_cm-1": "1323i 204 259 274 312 321 351 382 435 456 478 501 521 558 657 712 760 796 888 966 1014 1023 1034 1119 1145 1200 1311 1350 1561 2372 2839 3031 3069", "structure_Å": "C1 0.00 0.00 1.52; H2 0.64 -0.41 2.33; C3 -0.70 1.27 1.80; H4 -1.83 1.23 2.04; C5 -0.05 2.48 2.32; H6 0.85 2.42 2.93; C7 -0.87 3.67 2.30; H8 -0.69 4.46 3.04; C9 -2.02 3.62 1.47; H10 -2.60 5.05 1.76; O11 -2.80 6.19 1.39; W(s) -1.34 -0.87 0.03; W(s) 1.45 -0.83 0.00; W(s) 0.53 1.75 0.08; W(s) -2.32 1.87 0.15; W(s) -0.36 4.29 0.07; W(s) -3.29 4.37 0.03; W(s) -4.18 6.99 0.02; W(s) -1.36 6.94 0.05"}}, "run_times": ["a search for a fragment's poses with the learned potential PET-MAD (74 atoms): 258 s on 16 vCPUs (AMD EPYC).", "a search for a step's saddles with the learned potential PET-MAD (75 atoms): 940 s on 16 vCPUs (AMD EPYC).", "rev-vdW-DF2 search for a saddle and its ends in our DFT code, with the learned potential PET-MAD choosing the steps (75 atoms): 1,041 s on 16 vCPUs (AMD EPYC).", "rev-vdW-DF2 relaxation of a slab in our DFT code (64 atoms): 78 s on 16 vCPUs (Intel Xeon).", "rev-vdW-DF2 single point on a slab in our DFT code, with a search for lower electronic states, 3 runs (64 to 75 atoms): 35 to 337 s each on 16 vCPUs (AMD EPYC).", "r²SCAN+rVV10 single point on a slab in our DFT code, with a search for lower electronic states, 2 runs (64 to 75 atoms): 196 to 265 s each on 16 vCPUs (Intel Xeon).", "optB88-vdW single point on a slab in our DFT code, with a search for lower electronic states, 2 runs (64 to 75 atoms): 46 to 75 s each on 16 vCPUs (AMD EPYC).", "RPBE single point on a slab in our DFT code, with a search for lower electronic states, 2 runs (64 to 75 atoms): 36 to 53 s each on 16 vCPUs (AMD EPYC, Intel Xeon).", "searches for saddles and their ends with a learned potential, and not DFT (75 atoms): 5 s on one shared H100.", "rev-vdW-DF2 force constants of an adsorbate by finite differences in our DFT code, 2 runs (75 atoms): 1,083 to 1,529 s each on 16 vCPUs (Intel Xeon)."]}